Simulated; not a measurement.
{"property": "capture of carriers at a defect's level", "host": "α-quartz SiO₂", "formula": "SiO2", "space_group": "P3_221", "defect": "C on a site of O next to Ga on a site of Si", "symbol": "C_O–Ga_Si", "level": "(-2/-3)", "series": ["Capture at the levels of C_O–Ga_Si in α-quartz SiO₂", "Capture at the (-2/-3) level of C_O in α-quartz SiO₂, alone and with a neighbouring defect", "Capture at the (-2/-3) level of Ga_Si in α-quartz SiO₂, alone and with a neighbouring defect"], "method": "Every value is calculated by DFT, and not measured, in our plane-wave PAW DFT code. Each is under its method's name: the screened hybrid HSE06; DD-r²SCAN, which is r²SCAN with a share of 1/ε∞ = 0.417 of unscreened exact exchange; the middle-range hybrid HISS; or plain r²SCAN, whose gap is too narrow. The cell has 144 sites, on r²SCAN's lattice, with one mean-value k-point and smooth cutoffs centred on 510 eV (HSE06 and HISS) and 540 eV (DD-r²SCAN and r²SCAN). Each charge's start came from a search of many sites, shapes and spins in r²SCAN and HSE06, on an earlier build. HSE06 relaxed those starts. To find two states that a downhill path joins, one charge's structure is then given the other charge and relaxed. Each method relaxed both states at those spins, and followed each along the line through the minima, with closed shells kept unpolarised. Lower electronic states were searched for at both minima's structures, and not at the other points. The points take a looser SCF tolerance than the default, which moved a test's energy by under 0.2 meV. Where the carrier leaves its orbital on the defect, the difference of the two curves is extended as a straight line. Levels have Kumagai and Oba's correction (Phys. Rev. B 89, 195205), and count from that method's own band edges. The ions beyond the cell are added, as a second vibration that a point charge displaces, to the relaxation energies, Huang–Rhys factors, light, barriers and cross-sections. Cross-sections follow Alkauskas, Yan and Van de Walle (Phys. Rev. B 90, 075202), on each method's anharmonic curves. All take HSE06's electron–phonon coupling with the bands within 26 meV of the edge, uncorrected for the cell's charge, and a point charge's Sommerfeld factor at HSE06's harmonic mean mass. That analysis is by our own code. There is no spin–orbit coupling, dispersion term, vibrational entropy or narrowing of the gap by vibrations.", "lab_check": {"result": "This kind missed most of the marks that were set before it was compared with measurements. Only its levels passed. The figures are HSE06's, mostly for Si, Ge and GaN, and no gate oxide or silicon nitride was checked.", "levels": "Passed in HSE06 and DD-r²SCAN, and missed in the other two. 55 of 57 were found, and missed by 0.13 eV on average (10% of the gap), and by up to 0.67. DD-r²SCAN's missed by 0.13, HISS's by 0.18 and r²SCAN's by 0.28. Differences within a host missed by 0.14 eV, which is 90% of their mean size, though those over 0.2 eV had the right sign in 93% of pairs. The only three in oxides (Ga₂O₃ and ZnO) were all about 0.4 eV too shallow (34 to 71% of their depth). HSE06's gaps of GaN and AlN are 8% too narrow, and the other hybrids' 5 to 16% too wide. Oxides' gaps may be further off.", "relaxation_energies": "Missed. 20 were too large by 0.17 eV on average (53% of the measured mean), as an offset and not a factor, and the other hybrids' were larger still. In GaN about 0.07 eV of that comes from how the measured ones are defined. Changes within a host were good to 28%, and those over 0.1 eV had the right sign in 96% of pairs. Ten phonon energies were 37% too low, largely as they leave out the ions beyond the cell.", "light": "Missed. All 16 energies were too low, by 0.45 eV on average (17%; DD-r²SCAN's missed by 12% and HISS's by 11%) and by up to 1.3 in ZnO, though changes over 0.2 eV within a host all had the right sign. Ten widths in GaN were within 11% on average, but their order was unreliable.", "cross_sections": "Missed badly. 30 of 44 got a value. The 16 that release under three times their relaxation energy were off by a median factor of 10, and by up to 10⁵. The other 14 were off by a median factor of about 6,000, and by up to 10¹⁰ or more, nearly all too low, as were all 7 at attractive centres.", "barriers": "Missed. The cross-sections' own had a value for only 11, which missed by 0.02 eV on average, or as much as their size. Of the 16 classical barriers on the curves, 8 were under 0.1 eV, and the rest were 0.12 to 2.3 eV. So a high barrier or a small cross-section here doesn't show that the real capture is slow."}, "known_error": "A random sample, of 69 levels of 25 defects, was repeated in HSE06 in a cell about twice as large, at one k-point. In gaps over 2 eV the levels moved by 0.3% of the gap on average, the relaxation energies by 1.5% of their mean and the barriers by 5% of theirs. In narrower gaps those were 1.3%, 7% and 27%, the last mostly in a few cases. Cross-sections typically moved under twofold, but at worst by over 10⁵ (in Ge). By the later, fuller set of those repeats, about one in nine distances between the minima, and one in seven Huang–Rhys factors, moved by 10% or more. Searching 26 crossings in all coordinates changed their barriers by about 20% of their mean, and lowered 5 by over 0.1 eV. In a small cell, VASP's HSE06 repeated 172 sums of the two relaxation energies to 0.3% of their mean in the wider gaps, and to 0.5% in the narrower. In one more it ended in another electronic state, and was 55% higher. A barrier that rests on an extended curve is rough. Searching 61 defects again, with three times the random moves, found a lower state at 7 of their 183 stable charges (4%).", "definitions": "Q is the mass-weighted distance along the straight line from the higher charge's minimum (x = 0) to the lower's (x = 1). A charge's relaxation energy is its energy at the other's structure above its own minimum. Its phonon energy is from the cell's curvature along Q about that minimum, and its Huang–Rhys factor counts the phonons in its relaxation. A barrier on the curves is the least classical energy at which the two states meet, with the carrier at its band's edge. Tunnelling or a crossing off the line can make a real activation energy far lower, and a repulsive centre's field adds to it. Marcus's is (released − λ)²/4λ, for the mean relaxation energy λ, where the two are within twofold. A capture is inverted if it releases more than the final charge's relaxation energy. Light's energies are vertical ones, between the level and that band's edge. They're given where they lie in the gap and both charges keep the carrier on the defect, and don't show that it glows. A width is at half height, for a Gaussian. It takes one vibration along the line for all those in the cell, and so is narrower than they would give wherever soft and stiff ones both take part. A cross-section is for direct capture by many phonons alone, into one final structure, and is the coefficient over √(3kT/m), with the density-of-states mass. It leaves out capture through excited or hydrogen-like states, other vibrations, Auger capture and light, so a real one can be far larger. The carrier is taken to be in its band, though many oxides trap holes by themselves. A host's atom between the sites, with an empty site beside it, has sometimes just swung aside by about 1 Å, with its bonds whole. A small v is a vacancy.", "notes_with_values_in_HSE06_unless_they_name_another_method": ["Some of these results are doubtful; see the notes after them."], "band_gap_eV": {"HSE06": 7.82, "DD-r²SCAN": 10.58, "HISS": 8.97, "r²SCAN": 6.61}, "level_above_valence_band_eV": {"HSE06": 6.38, "DD-r²SCAN": 8.27, "HISS": 7.22, "r²SCAN": 5.49}, "distance_between_the_minima_u½Å": {"HSE06": 8.77, "DD-r²SCAN": 9.21, "HISS": 9.08, "r²SCAN": 8.55}, "longest_move_of_an_atom_Å": {"HSE06": 0.74, "DD-r²SCAN": 0.75, "HISS": 0.76, "r²SCAN": 0.72}, "part_of_each_relaxation_energy_from_ions_beyond_the_cell_eV": 0.33, "states": [{"charge": -2, "net_spin_μB": 1, "structure_in_HSE06": "One Ga lies 0.34 Å from a 4-fold site of Si, with 3 O at 1.83 to 1.86 Å and 1 C at 1.94 Å. One C lies 0.92 Å from a 2-fold site of O, with 2 Si at 1.81 to 2.08 Å and 1 Ga at 1.94 Å. Those two atoms are 1.94 Å apart.", "relaxation_energy_eV": {"HSE06": 1.17, "DD-r²SCAN": 1.16, "HISS": 1.19, "r²SCAN": 1.1}, "phonon_energy_meV": {"HSE06": 28, "DD-r²SCAN": 28, "HISS": 27, "r²SCAN": 27}, "Huang_Rhys_factor": {"HSE06": 33.0, "DD-r²SCAN": 32.0, "HISS": 34.0, "r²SCAN": 31.0}}, {"charge": -3, "net_spin_μB": 0, "structure_in_HSE06": "One Si lies between the sites, with 3 O at 1.64 to 1.66 Å and 1 C at 1.75 Å. One Ga lies on a 4-fold site of Si, with 3 O at 1.84 to 1.86 Å and 1 C at 1.87 Å. One C lies 0.56 Å from a 2-fold site of O, with 2 Si at 1.72 to 1.75 Å and 1 Ga at 1.87 Å. A 4-fold site of Si is empty, 1.35 Å from the Si, 4.28 Å from the Ga and 3.09 Å from the C.", "relaxation_energy_eV": {"HSE06": 2.0, "DD-r²SCAN": 2.21, "HISS": 2.13, "r²SCAN": 1.99}, "phonon_energy_meV": {"HSE06": 22, "DD-r²SCAN": 22, "HISS": 21, "r²SCAN": 22}, "Huang_Rhys_factor": {"HSE06": 80.0, "DD-r²SCAN": 89.0, "HISS": 87.0, "r²SCAN": 78.0}}], "electron_capture": {"reaction": "C_O–Ga_Si(-2) + e⁻ → C_O–Ga_Si(-3)", "centre": "repulsive", "energy_released_eV": {"HSE06": 1.45, "DD-r²SCAN": 2.31, "HISS": 1.75, "r²SCAN": 1.11}, "barrier_on_the_curves_eV": {"DD-r²SCAN": 0.0, "HISS": 0.05}, "Marcus's_barrier_eV": {"HSE06": 0.0, "DD-r²SCAN": 0.06, "HISS": 0.0, "r²SCAN": 0.03}, "emitted_light_eV": {"DD-r²SCAN": 0.1}, "absorbed_light_that_frees_the_carrier_eV": {"HSE06": 2.62, "DD-r²SCAN": 3.48, "HISS": 2.95, "r²SCAN": 2.21}, "doubts_on_the_cross_section": "A point charge overstates the repulsion of so heavy or weakly screened a carrier.", "direct_multiphonon_cross_section_at_300_K_cm²": {"HSE06": 1.7e-24, "DD-r²SCAN": 2.9e-23, "HISS": 1.1e-23, "r²SCAN": "under 1e-24"}, "its_range_among_the_hybrids_in_decades": 1.2, "in_HSE06": {"coupling_eV_per_u½Å": 0.0044, "coupling_taken_at": "C_O–Ga_Si(-3)", "Sommerfeld_factor_at_300_K": 1.3e-08, "coefficient_at_300_K_cm³_per_s": 2.8e-17, "cross_section_cm²": {"150 K": "under 1e-24", "450 K": 3.9e-23}}}, "hole_capture": {"reaction": "C_O–Ga_Si(-3) + h⁺ → C_O–Ga_Si(-2)", "centre": "attractive", "energy_released_eV": {"HSE06": 6.38, "DD-r²SCAN": 8.27, "HISS": 7.22, "r²SCAN": 5.49}, "barrier_rests_on_an_extended_curve_in": "HSE06 and r²SCAN", "barrier_on_the_curves_eV": {"HSE06": "over 2.5", "DD-r²SCAN": "over 2.5", "HISS": "over 2.5", "r²SCAN": "over 2.5"}, "Marcus's_barrier_eV": {"HSE06": "over 2.5", "DD-r²SCAN": "over 2.5", "HISS": "over 2.5", "r²SCAN": "over 2.5"}, "emitted_light_eV": {"HSE06": 5.2, "DD-r²SCAN": 7.1, "HISS": 6.03, "r²SCAN": 4.4}, "its_width_at_0_K_eV": {"HSE06": 0.53, "DD-r²SCAN": 0.53, "HISS": 0.53, "r²SCAN": 0.52}, "absorbed_light_that_frees_the_carrier_eV": {"DD-r²SCAN": 10.48}, "doubts_on_the_cross_section": "In HSE06 the capture releases over three times its relaxation energy, where one vibration gives far too little, and other routes usually take over. An attractive centre often captures much faster through its hydrogen-like states.", "direct_multiphonon_cross_section_at_300_K_cm²": {"HSE06": "under 1e-24", "DD-r²SCAN": "under 1e-24", "HISS": "under 1e-24", "r²SCAN": "under 1e-24"}, "in_HSE06": {"coupling_eV_per_u½Å": 0.0048, "coupling_taken_at": "C_O–Ga_Si(-2)", "Sommerfeld_factor_at_300_K": 190.0}}, "agreement_between_methods": {"the_level_lies": {"in the gap's upper half": "HSE06, DD-r²SCAN, HISS and r²SCAN"}, "the_lower_barrier_on_the_curves_is": {"the electron's": "HSE06, DD-r²SCAN, HISS and r²SCAN"}, "the_electron's_capture_is": {"not inverted": "HSE06, HISS and r²SCAN", "inverted": "DD-r²SCAN"}, "the_hole's_capture_is": {"inverted": "HSE06, DD-r²SCAN, HISS and r²SCAN"}, "range_of_λ_among_the_hybrids_as_percent_of_its_mean": 6}, "atoms_in_HSE06": {"orbital_that_takes_the_carrier": "By Löwdin's projections at x = 0.43 and one k-point, which can make like atoms differ, it has 74% on C1 (mostly p) and 7% on Si1 (mostly p), and 0% on the half of the atoms that is furthest from the defect.", "bonds_and_near_distances_that_change_most_Å_from_-2_to_-3": ["Si2–O4 1.876 → 3.188", "Si2–C1 2.080 → 1.749", "Si1–C1 1.806 → 1.720", "Ga1–C1 1.938 → 1.869", "O4–Si3 1.572 → 1.528", "Si3–O5 1.636 → 1.669"], "columns": "atom | place at x = 0, in Å from the defect's middle | move to x = 1, in Å | moments at x = 0 and 1, in μB | Bader charges likewise", "nearest_atoms": ["Ga1 | 0.28 -0.92 0.13 | -0.03 -0.18 -0.16 | 0.06 0.00 | 1.83 1.82", "C1 | -0.28 0.92 -0.13 | 0.00 -0.26 -0.25 | 0.67 0.00 | -1.85 -2.57", "Si1 | -1.23 1.05 -1.66 | -0.04 -0.09 -0.09 | 0.11 0.00 | 3.20 3.21", "O1 | 2.04 -0.97 0.64 | -0.02 -0.12 -0.09 | 0.00 0.00 | -1.56 -1.57", "O2 | -0.72 -1.78 1.42 | 0.03 -0.14 -0.07 | 0.01 0.00 | -1.55 -1.56", "O3 | 0.29 -2.17 -1.25 | -0.07 -0.21 -0.10 | 0.00 0.00 | -1.56 -1.56", "Si2 | 0.10 2.36 1.32 | -0.01 -0.52 -0.46 | 0.03 0.00 | 3.28 3.22", "O4 | 0.38 3.65 2.65 | -0.26 0.25 0.64 | 0.00 0.00 | -1.65 -1.61", "Si3 | 1.19 4.76 3.41 | -0.03 0.20 0.24 | 0.00 0.00 | 3.33 3.29", "O5 | 2.19 5.59 2.42 | -0.04 -0.01 0.04 | 0.00 0.00 | -1.68 -1.68", "O6 | 0.26 5.90 4.15 | 0.23 0.46 0.09 | 0.00 0.00 | -1.68 -1.69"]}, "curves_in_HSE06": {"columns": "x | Q in u½Å | the cell's energy in eV above its own minimum, of C_O–Ga_Si(-2) | of C_O–Ga_Si(-3). Brackets mark a point that the curve leaves out, as one charge's electrons are changing their state there or before it, and a dash one that wasn't obtained.", "points": ["-0.38 | -3.36 | 2.666 | 5.159", "-0.32 | -2.84 | 1.581 | 3.955", "-0.23 | -2.05 | 0.620 | 2.807", "0.00 | 0.00 | 0.000 | 1.671", "0.14 | 1.25 | 0.068 | 1.405", "0.29 | 2.50 | 0.169 | 1.160", "0.43 | 3.76 | 0.242 | 0.877", "0.57 | 5.01 | 0.298 | 0.572", "0.71 | 6.26 | 0.379 | 0.288", "0.86 | 7.51 | 0.542 | 0.080", "1.00 | 8.77 | 0.839 | 0.000", "1.19 | 10.46 | 1.540 | 0.179", "1.35 | 11.82 | 2.401 | 0.625", "1.51 | 13.21 | 3.577 | 1.422", "1.67 | 14.62 | (5.081) | 2.622"]}, "host_crystal": {"primitive_cell_Å": ["4.9192 0.0000 0.0000", "-2.4596 4.2602 0.0000", "0.0000 0.0000 5.4160"], "supercell_matrix": [[-2, 1, 0], [-2, -3, 0], [2, 1, 2]], "nearest_image_Å": 13, "means_over_directions_in_r²SCAN": {"optical_permittivity": 2.4, "static_permittivity": 4.5, "mean_longitudinal_optical_phonon_meV": 124}, "masses_of_one_band_and_valley_in_HSE06": {"electron": {"density_of_states": 0.49, "harmonic_mean": 0.49}, "hole": {"density_of_states": 4.2, "harmonic_mean": 3.0}}}, "notes_on_the_results": {"notes_with_values_in_HSE06_unless_they_name_another_method": ["In the search for starts this pair at -2 and -3 lay above its separated parts at every Fermi level, so there it isn't bound, and would last only while they can't move.", "When the lowest C_O–Ga_Si(-3) was given a hole, it relaxed to a state 0.18 eV above the lowest C_O–Ga_Si(-2).", "In HSE06, DD-r²SCAN, HISS and r²SCAN the charge correction of C_O–Ga_Si(-3) is large or fits poorly, so the level is less sure.", "In HSE06, DD-r²SCAN, HISS and r²SCAN an atom moves by over 0.6 Å, so one straight vibration describes the change only roughly.", "A level that involves a strongly relaxed state can depend on the cell. "]}, "run_times": ["HSE06 relaxation and search for lower electronic states in our DFT code, 4 runs (144 atoms): 17 to 41 s each on one H100.", "HSE06 in our DFT code: both charges' relaxations, the points of both curves, and the searches for lower electronic states (144 atoms): 159 s on one H100.", "HSE06 relaxation of the perfect supercell, and band edges in the primitive cell, in our DFT code (144 atoms): 15 s on one H200.", "HSE06 electron–phonon couplings with the band edges in our DFT code (144 atoms): 111 s on one H100.", "DD-r²SCAN in our DFT code: both charges' relaxations, the points of both curves, and the searches for lower electronic states (144 atoms): 209 s on one H100.", "DD-r²SCAN relaxation of the perfect supercell, and band edges in the primitive cell, in our DFT code (144 atoms): 14 s on one H200.", "HISS in our DFT code: both charges' relaxations, the points of both curves, and the searches for lower electronic states (144 atoms): 195 s on one H100.", "HISS relaxation of the perfect supercell, and band edges in the primitive cell, in our DFT code (144 atoms): 24 s on one H200.", "r²SCAN in our DFT code: both charges' relaxations, the points of both curves, and the searches for lower electronic states (144 atoms): 680 s on 32 vCPUs (AMD EPYC 9755).", "r²SCAN relaxation of the perfect supercell, and band edges in the primitive cell, in our DFT code (144 atoms): 10 s on 32 vCPUs (AMD EPYC)."]}